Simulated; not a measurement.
{"formula": "Y3IrIn5", "space_group": "P-62m", "property": "orbital make-up of the electronic states", "method": {"name": "r²SCAN, with Löwdin's projections of the states", "program": "our DFT code", "known_error": "In our tests on 61 crystals, our DFT code and VASP agreed within 0.05 eV on a centre and 1 point on a share nine times in ten, but another choice of orbitals often changes a share by 10 to 60% of itself, and typically moves a centre by 0.1 eV, or by 0.3 for an early metal's d and 0.7 for a metal's p."}, "notes": ["Our DFT code projects the states on free atoms' orbitals, made orthogonal by Löwdin's method, and our own script averages over energy, so counts and shares are approximate.", "A shell's centre is the mean energy of the middle 80% of its filled states, over all its element's atoms, and its marks are the means around their 10% and 90% points. Its count includes its share of the bonds, so a formally empty shell has one too.", "Energies are from the Fermi level, and states are counted down to −12 eV, or −17 for Y 4d, In 5s and In 5p. A shell may have gaps between its marks, so its centre is a mean and needn't be a level. Weight in a distant band can pull a mark far out, and the centre too.", "Densities of states are of both spins, and are converged to about 5%, except beside narrow peaks and in dips. Those at the Fermi level are averaged over about 0.1 eV, so beside a steep edge they take in its tail.", "The rest of the states lies in shells that aren't named, such as most elements' outer s, or in no orbital, as between the atoms. Most metals' empty p shells aren't projected on, so their neighbours' counts and shares take in part of that weight.", "The d shell of Y is wide enough to take in part of the neighbours' states, so its weight in the filled states and at the Fermi level can be too high.", "These states are calculated without spin–orbit coupling, which would split In 5p and Ir 5d."], "values": {"filled_shells": {"Y 4d": {"electrons_per_atom": 2.0, "centre_eV": -1.94, "lower_mark_eV": -5.8, "upper_mark_eV": -0.4}, "Ir 5d": {"electrons_per_atom": 8.1, "centre_eV": -2.28, "lower_mark_eV": -3.5, "upper_mark_eV": -1.1}, "In 5s": {"electrons_per_atom": 1.0, "centre_eV": -6.04, "lower_mark_eV": -8.3, "upper_mark_eV": -2.5}, "In 5p": {"electrons_per_atom": 2.3, "centre_eV": -2.6, "lower_mark_eV": -6.5, "upper_mark_eV": -0.5}}, "states_at_the_fermi_level_per_eV_per_atom": 0.33, "mean_states_per_eV_per_atom_in_ranges_from_the_fermi_level": {"−1.5 to 0 eV": 0.67, "−0.3 to 0 eV": 0.4, "0 to 0.3 eV": 0.27, "0 to 1.5 eV": 0.37}, "shares_at_the_fermi_level_percent": {"Y 4d": 45, "In 5p": 38, "Ir 5d": 8, "In 5s": 4, "the rest": 6}, "states_at_the_fermi_level_per_eV_per_atom_of_its_element": {"Y 4d": 0.44, "Ir 5d": 0.23, "In 5s": 0.023, "In 5p": 0.22}}, "structure": {"cell": {"a": 7.457, "c": 4.491}, "sites": [["Y", "3f", 0.391, 0, 0], ["Ir", "1a", 0, 0, 0], ["In", "2d", "1/3", "2/3", 0.5], ["In", "3g", 0.7627, 0, 0.5]], "relaxed_in": "r²SCAN", "starting_structure": "a calculated one from the Alexandria database"}, "ground_state": {"method": "r²SCAN", "program": "our DFT code", "energy_above_hull_meV_per_atom": 0, "magnetic_order": "none"}, "notes_on_the_results": {"notes": ["Within 1.5 eV of the Fermi level the density of states, per eV and atom and averaged over about 0.1 eV, is highest (1.00) at −0.60 eV. Within 1.5 eV of the Fermi level it is lowest (0.24) at +0.75 eV."]}, "run_times": {"this_property": ["Our DFT code, r²SCAN single point with density of states (9 atoms, 288 k-points, 1,500-point k-mesh for the density of states): 27 s on 16 vCPUs (AMD EPYC)."]}}